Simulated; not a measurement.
{"formula": "Nb(O2)F5", "space_group": "Imm2", "property": "relaxed structure and formation energy", "method": {"name": "r²SCAN+rVV10", "program": "dft", "known_error": "On crystals of molecules or chains in our tests, it missed measured formation enthalpies by 0.07 eV per atom and volumes by 3% on average; but in 131 F-rich crystals, r²SCAN+rVV10, mostly without a U, made every volume smaller than the measured one, by 6% on average. Its competing phases and elements may have used one too. Put on one zero, their energies agreed within 0.13 meV per atom in nine of ten, but about one magnetic run in fifty ended in another state."}, "notes": ["A learned potential took the relaxation's first steps, and DFT finished it. No distortion of lower symmetry was looked for, except any that an order of spins or orbitals brings, so the crystal may be unstable against one.", "The hull is built from a list of measured and predicted phases of these elements, in the same method. Most of those were relaxed by a learned potential and then loosely by DFT, which in a few left the potential's cell as it was.", "In our tests the cohesive energies of 22 transition metals missed by 0.4 eV per atom on average, and a compound carries its elements' errors in proportion.", "A label such as O1 counts that element's sites, in the structure's order.", "The formation energy is relative to bcc Nb, O₂ molecules and F₂ molecules.", "Our list of phases has no other structure of this formula, so none was compared.", "Its gap is called direct or indirect in the zone of the magnetic cell, which is twice as large as the crystal's primitive cell and folds its bands.", "Where the moments lie on non-metals, the gap in r²SCAN+rVV10 can be far narrower than a hybrid functional's.", "r²SCAN+rVV10 can choose the wrong magnetic order, or give one to a crystal that really has none."], "structure": {"cell": {"a": 7.069, "b": 8.04, "c": 4.24}, "sites": [["Nb", "2a", 0, 0, 0], ["O", "2b", 0, 0.5, 0.073], ["O", "2b", 0, 0.5, 0.7883], ["F", "2a", 0, 0, 0.4474], ["F", "8e", 0.1815, 0.1598, 0.9106]], "relaxed_in": "r²SCAN+rVV10", "before_relaxation": {"source": "a calculated one from the Alexandria database", "space_group": "Imm2", "cell": {"a": 7.725, "b": 8.394, "c": 4.375}, "sites": [["Nb", "2a", 0, 0, 0], ["O", "2b", 0, 0.5, 0.0748], ["O", "2b", 0, 0.5, 0.7931], ["F", "2a", 0, 0, 0.4372], ["F", "8e", 0.1689, 0.1554, 0.905]]}}, "values": {"formation_energy_eV_per_atom": -2.47, "energy_above_hull_meV_per_atom": 67, "cohesive_energy_eV_per_atom": 4.58, "band_gap_eV": 2.85, "gap_is_direct": true, "least_direct_gap_eV": 2.85, "density_g_per_cm3": 3.03, "volume_Å3_per_atom": 15.06, "magnetic_order": "antiferromagnetic", "kind_of_order_is_decided_in_this_method": true, "net_moment_μB_per_formula_unit": 0.0, "dimensions_of_bonding": 1, "is_polar": true, "nearest_neighbours_Å": {"O–O": 1.21, "Nb–F": 1.85}, "neighbours": {"Nb": "6 F (4 at 1.85, 1 at 1.90 and 1 at 2.34 Å) [NbF₆ octahedron, uneven bonds, angles 78 to 102°]", "O1": "1 O at 1.21 Å", "O2": "1 O at 1.21 Å", "F1": "2 Nb at 1.90 and 2.34 Å (180° apart)", "F2": "1 Nb at 1.85 Å"}, "lowest_mixture_of_other_formulas": [{"formula": "NbF5", "space_group": "C2/m", "share_of_atoms": 0.75, "formation_energy_eV_per_atom": -3.36, "structure_is_from": "the Materials Project"}, {"formula": "O2", "space_group": "C2/m", "share_of_atoms": 0.25, "formation_energy_eV_per_atom": -0.068, "structure_is_from": "the Materials Project"}], "energy_above_that_mixture_meV_per_atom": 67}, "notes_on_the_results": {"notes": ["Through its 6 F, Nb shares corners with 2 Nb (Nb–F–Nb 180°). That count leaves out O.", "The strongest bonds, judged by their lengths, form chains and separate O₂ groups, and the shortest contact between those is F–F at 2.74 Å. That joins two of one kind of part, and not parts of different kinds."]}, "run_times": {"relaxation_and_ground_state": ["The learned potential PET-MAD, first guess at the structure, which DFT may not use (8 atoms): 15 s on 4 vCPUs (AMD EPYC).", "r²SCAN+rVV10 single point, 11 runs: from 5 s (8 atoms, 45 k-points, light settings) to 13 s (8 atoms, 81 k-points, spin-polarised) on 4 vCPUs (AMD EPYC), summing to 1.7 min.", "r²SCAN+rVV10 single point, 5 runs (16 atoms, spin-polarised, light settings): from 9 s (54 k-points) to 12 s (72 k-points) on 16 vCPUs, summing to 49 s.", "r²SCAN+rVV10 relaxation, 5 runs (spin-polarised): from 6 s (8 atoms, 360 k-points, 2 steps) to 35 s (16 atoms, 180 k-points, 6 steps) on 16 vCPUs (AMD EPYC), summing to 99 s.", "r²SCAN+rVV10 single point, 2 runs (8 atoms, spin-polarised, light settings): 17 s (45 k-points) and 17 s (144 k-points) on 4 vCPUs (AMD EPYC).", "r²SCAN+rVV10 single point with band energies, 2 runs (16 atoms, 180 k-points, spin-polarised): 25 s (bands at 48 k-points) and 34 s (bands at 107 k-points) on 16 vCPUs (AMD EPYC).", "Together these used 65 vCPU-minutes."]}}